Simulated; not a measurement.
{"series": "Se in place of As at the dislocations of BAs", "what_changes": "the dislocation", "about": "These values are gathered from the members' own records, and the series may have further members that aren't given here. A pair of members is compared in the methods that have both. The methods disagree on it if two put it in opposite orders, each by more than any stated margin, and it's otherwise too close to tell if one is within that margin. Signs are counted likewise. A percentage is null where the mean size is within the margin. Agreement between methods doesn't show that they're right.", "quantities": [{"quantity": "the binding energy at the best place found, with the Fermi level at mid-gap unless a note says otherwise, in eV (positive for attraction)", "methods_and_checks": ["Plane-wave PAW DFT, on periodic arrays of dislocations 1 to 4 nm apart. r²SCAN relaxed the structures, and the other methods are single points. This kind of calculation missed its small check against measurements. In Si, r²SCAN binds neutral O 44% and neutral B 90% more strongly than measured, and neutral Au 53% more weakly, though measurements average over sites. A weaker check of sites, mostly against images of nitride alloys, passed with 9 of 10: in eight cases in GaN, AlN and diamond (four from one experiment) r²SCAN puts the solute on the observed side of the core, as its size alone would, and in GaN it picks the dislocation that gathers more Al, but not the one that gathers more Mg. Binding energies in other hosts, and the charge levels, are unchecked."], "members": [{"member": "90° Shockley partial (As core; double period)", "note": "Its charge is −1 at the core and +1 in the perfect crystal. Its Fermi level is 15% of the way up the gap. Its record lists doubts."}, {"member": "90° Shockley partial (B core; double period)", "note": "Its charge is +1 at the core and +1 in the perfect crystal. In r²SCAN the clean cell would itself take up charge at that Fermi level, so the neutral line isn't the true reference there. Its record lists other doubts."}, {"member": "30° Shockley partial (As core)", "note": "Its charge is −1 at the core and +1 in the perfect crystal. In r²SCAN the clean cell would itself take up charge at that Fermi level, so the neutral line isn't the true reference there. Its record lists other doubts.", "r²SCAN": 1.5, "dielectric-dependent r²SCAN hybrid": 1.48}, {"member": "30° Shockley partial (B core)", "note": "Its charge is +1 at the core and +1 in the perfect crystal. In r²SCAN the clean cell would itself take up charge at that Fermi level, so the neutral line isn't the true reference there. Its record lists other doubts."}]}]}